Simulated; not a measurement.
{"formula": "LaBi3Te6", "space_group": "P2_1/m", "property": "Bader charges", "method": {"name": "r²SCAN+rVV10, with Bader's analysis of the density", "program": "our DFT code", "known_error": "In our tests on over 100 crystals, our DFT code's and VASP's mean charges of an element differed by 0.01 e in the median, and by about 0.3 e at most, in perchlorates, where our DFT code's match a calculation with all the electrons."}, "notes": ["Sites are numbered by element in the order of the structure's list, and are given only where an element's atoms differ by 0.05 e or more.", "A Bader charge is not an oxidation state: in a salt it's usually smaller, and in an alloy it also counts how the atoms share the space.", "Our own script averages the atoms' charges, and gives any maximum of the density on a bond between two like atoms of a non-metal or metalloid to those atoms.", "The values leave out spin–orbit coupling.", "The remaining notes are on the crystal's structure and ground state.", "The ground state's band edges weren't searched for again with spin–orbit coupling, so its gap with that may be too wide. The ground state's two gaps alone don't show whether spin–orbit coupling has inverted the bands.", "Without spin–orbit coupling, the gap in r²SCAN+rVV10 of a compound of Pb, Bi or Po can be far wider than the real one, as it is in PbTe and Bi₂Te₃.", "With spin–orbit coupling a gap in r²SCAN+rVV10 is usually too narrow, unless the bands are inverted, so it needn't be nearer the real one than the gap without."], "values": {"mean_charges_e": {"La": 1.71, "Bi": 0.81, "Te": -0.69}, "charges_of_unlike_sites_e": {"Te1": -0.49, "Te2": -0.61, "Te3": -0.55, "Te4": -0.8, "Te5": -0.74, "Te6": -0.95}, "mean_basin_volumes_Å3": {"La": 23.4, "Bi": 27.6, "Te": 41.7}}, "structure": {"cell": {"a": 13.141, "b": 4.403, "c": 13.132, "beta": 110.34}, "sites": [["La", "2e", 0.1959, 0.25, 0.0437], ["Bi", "2e", 0.3423, 0.25, 0.4501], ["Bi", "2e", 0.6028, 0.25, 0.1483], ["Bi", "2e", 0.9598, 0.25, 0.6953], ["Te", "2e", 0.1217, 0.25, 0.4759], ["Te", "2e", 0.2342, 0.25, 0.8005], ["Te", "2e", 0.5626, 0.25, 0.3862], ["Te", "2e", 0.6011, 0.25, 0.9201], ["Te", "2e", 0.7577, 0.25, 0.7478], ["Te", "2e", 0.9721, 0.25, 0.1081]], "relaxed_in": "r²SCAN+rVV10", "starting_structure": "a calculated one from the Alexandria database"}, "ground_state": {"method": "r²SCAN+rVV10", "program": "our DFT code", "energy_above_hull_meV_per_atom": 27, "magnetic_order": "none"}, "run_times": {"this_property": ["Our DFT code, r²SCAN+rVV10 single point with Bader charges (20 atoms, 56 k-points): 28 s on 16 vCPUs (AMD EPYC)."]}}